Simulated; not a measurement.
{"formula": "Sb3SeBr7", "space_group": "P3m1", "property": "refractive index and optical absorption", "method": {"name": "r²SCAN+rVV10 by independent particles, moved to HSE06's gap, without excitons, local fields, phonons or spin–orbit coupling", "program": "dft", "known_error": "In our tests on 54 crystals with direct gaps over 1.2 eV, it missed the refractive index measured below the gap by 3% on average, while Abbe numbers were about a quarter too high, and absorption near the edge was often only half the measured."}, "notes": ["Local fields would lower the index and the absorption most for light polarised perpendicular to its layers. In our tests on four layered semiconductors, that index less the one within the layers was 0.2 to 0.6 too high, so a large birefringence may be half the real one, and a small one many times too small or of the wrong sign. If p, d or f levels of Sb form a band edge, spin–orbit coupling mixes them, which can brighten a weak or forbidden transition, though not one that parity forbids, and can shrink the spread between polarisations.", "The onsets share the error of HSE06's gap. In our tests on 31 oxides and halides of Zn, Cd, Ga, In, Ge, Sn or Sb, HSE06's gap was nearly always narrower than the measured one, by 0.55 eV on average.", "The remaining notes are on the crystal's structure and ground state.", "The gap of a halide in r²SCAN+rVV10 is typically 25 to 35% too narrow, by our tests.", "With spin–orbit coupling a gap in r²SCAN+rVV10 is usually too narrow, so it needn't be nearer the real one than the gap without."], "caution": "Some of these results are doubtful; see the notes after them.", "structure": {"cell": {"a": 8.016, "c": 6.372}, "sites": [["Sb", "3d", 0.1624, 0.8376, 0], ["Se", "1a", 0, 0, 0.2471], ["Br", "1b", "1/3", "2/3", 0.7103], ["Br", "3d", 0.5026, 0.4974, 0.2485], ["Br", "3d", 0.8347, 0.1653, 0.7391]], "relaxed_in": "r²SCAN+rVV10", "starting_structure": "a calculated one, made by putting other elements into a structure from the Materials Project or the Crystallography Open Database and relaxing it with the learned potential PET-OMat"}, "values": {"refractive_index_at_long_wavelengths": 2.59, "electronic_permittivity": 6.73, "refractive_index_at_589_nm": 2.88, "refractive_index_at_589_nm_by_polarisation": {"across c": 2.93, "along c": 2.78}, "birefringence_at_long_wavelengths": 0.107, "birefringence_at_589_nm": 0.154, "abbe_number": null, "onset_of_direct_absorption_at_1_per_μm_eV": 2.64, "onset_above_band_gap_eV": 0.31, "onset_of_direct_absorption_at_10_per_μm_eV": 2.81, "direct_absorption_at_589_nm_per_μm": 0, "efficiency_of_an_ideal_solar_cell_0.5_μm_thick_by_direct_absorption_percent": 8.8}, "ground_state": {"method": "r²SCAN+rVV10", "program": "dft", "energy_above_hull_meV_per_atom": 32, "magnetic_order": "none"}, "notes_on_the_results": {"notes": ["Every transition is moved up by 0.41 eV, which makes the least direct gap 2.56 eV, as in HSE06. The band gap in HSE06 is 2.33 eV, and without phonons nothing is absorbed between the two.", "The transition across r²SCAN+rVV10's least direct gap, at A, is weak: its Kane energy 2|p|²/m is 0.64 eV, as a mean over polarisations (0.00 across c and 1.9 along c). The first transition at that point whose mean Kane energy is 1 eV or more lies 0.83 eV higher.", "Some polarisation reaches 1 per μm at 2.58 eV, and at 2.73 eV all of them do, a spread of 0.15 eV. By axis, it is first reached at 2.73 eV across c and 2.58 eV along c.", "Up to 10 eV, the mean ε₂, smoothed by 0.1 eV, has peaks of 11 at 4.0 eV and 12 at 4.7 eV.", "The mean index rises by 0.3504 from 656 to 486 nm, for an Abbe number of 5.4, which doesn't count, since the crystal absorbs at or near those wavelengths.", "Sunlight (AM1.5G) offers 8.5 mA/cm² above the band gap of 2.33 eV, of which a film 500 nm thick on a mirror, with no reflection at its front, absorbs 4.7 by direct transitions. With only the radiative loss of a perfect absorber with that gap, a film's efficiency would be 8.8%.", "Spin–orbit coupling, which is left out, narrows the least direct gap by 0.14 eV, and may move the onsets by as much.", "The remaining notes are on the crystal's structure and ground state.", "Another structure of this formula, one from Alexandria in space group Cm, lies 5 meV per atom below the crystal."]}, "run_times": {"this_property": ["HSE06 single point with band energies (11 atoms, 36 k-points, bands at 4 k-points): 63 s on 16 vCPUs (Intel Xeon).", "r²SCAN+rVV10 single point with independent-particle optics (11 atoms, 60 k-points, 117 bands, k·p interpolation between the k-points): 59 s on 4 vCPUs (Intel Xeon).", "r²SCAN+rVV10 single point with independent-particle optics (11 atoms, 60 k-points, 1 k-point for the optics, 22 empty bands): 55 s on 4 vCPUs (Intel Xeon).", "Together these used 24 vCPU-minutes."]}}